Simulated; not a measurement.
{"formula": "LaAsSe", "space_group": "I4/mmm", "property": "band gap", "method": {"name": "HSE06, without phonons or spin–orbit coupling", "program": "dft", "known_error": "In our tests HSE06 closed several narrow gaps, of up to 0.3 eV, and an optical one of 0.75 eV. A zero can also be false where the real crystal has a lower symmetry."}, "notes": ["The calculation keeps the crystal's symmetry, so it could miss a gap that needs orbitals or charges to order, or atoms to pair."], "caution": "The crystal's structure or ground state is in some doubt; see the notes after the results.", "values": {"band_gap_eV": 0.0}, "structure": {"cell": {"a": 4.065, "c": 18.254}, "sites": [["La", "4e", 0, 0, 0.1401], ["As", "4c", 0, 0.5, 0], ["Se", "4e", 0, 0, 0.313]], "relaxed_in": "r²SCAN+rVV10", "starting_structure": "a calculated one from the Alexandria database"}, "ground_state": {"method": "r²SCAN+rVV10", "program": "dft", "energy_above_hull_meV_per_atom": 64, "band_gap_eV": 0.0, "magnetic_order": "none"}, "notes_on_the_results": {"notes": ["The valence and conduction bands overlap, by at least 0.15 eV.", "The remaining notes are on the crystal's structure and ground state.", "The crystal lies 64 meV per atom above another structure of this formula, one built by analogy with a form of CeAsSe, in space group Pnma.", "The ground state's bands, in r²SCAN+rVV10, touch or overlap only slightly, and that functional can close a real gap."]}, "run_times": {"this_property": ["HSE06 single point with band energies (6 atoms, 147 k-points, bands at 11 k-points): 11 s on 16 vCPUs (AMD EPYC)."]}}